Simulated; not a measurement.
{"material": "P6₃/mmc Co(0001) on I4₁/amd Mo₂N(001)", "family": "joints between two conductors", "design": {"substrate": "Mo2N", "film": "Co", "fit": 1}, "method": "One abrupt interface between two stoichiometric slabs in vacuum, at 0 K, with the film strained to the substrate. Indices are on the axes of each space group's standard setting. Each crystal was relaxed beforehand in r²SCAN+rVV10 in VASP. The learned potential PET-MAD ranked its faces and endings, and with D3 chose the arrangement, and but for magnetic metals and some other magnets set the film's thinning and inner displacements and each slab's far face, which DFT holds as they are. r²SCAN+rVV10 in our DFT code (PAW, 480 eV, dipole correction) relaxed up to 6 Å on each side of the interface, and the same atoms of each slab alone, for up to three pairs of endings. The values are those of the pair with the highest work of separation less the cost of its two cuts, which is the potential's.", "check_against_measurements": {"summary": "The works were compared with published values for 30 pairs. The 6 pairs of solid elements, whose values rest on estimated surface energies, were 0.27 J/m² off (root mean square), but the 24 of a metal on a carbide, nitride or boride, mostly measured as liquid drops and then raised by 28% (the median by which the solid metals' calculated surface energies exceed their liquids' measured surface tensions), were 1.3 J/m² too high on average, and their differences hardly beat predicting none (1.15 against 1.26 J/m²). The work functions of 41 faces, nearly all of elements, were 0.31 eV off, and 0.11 eV too low on average. Works between other compounds, and the distance, are unchecked. About a fifth of the library was added after this comparison: most of its magnets, ordered alloys and semimetals, every crystal of over 24 atoms, and those with Pr, Nd or a noble gas.", "properties": {"work of separation": {"bar": "missed, with an error in a change of 1.18 J/m², against a bar of 0.45 and 1.44 for predicting no change", "least_change_taken_as_resolved": "1.45 J/m²"}, "contact potential": {"bar": "missed, with an error in a change of 0.41 eV, against a bar of 0.30 and 0.82 for predicting no change", "least_change_taken_as_resolved": "0.45 eV"}}}, "warnings": ["Nothing tests whether the two crystals would react, or whether this interface could be grown. Other faces, endings or oxygen contents can give very different values."], "substrate": {"formula": "Mo2N", "space_group": "I4_1/amd", "lattice_lengths_A": [4.255, 4.255, 7.913], "face": "(001)", "cells_in_the_ending": 1, "outer_planes_before_relaxing": "Mo₂N, Mo₂N at 2.1 Å", "bare_work_function_eV": 3.76}, "film": {"formula": "Co", "space_group": "P6_3/mmc", "lattice_lengths_A": [2.466, 2.466, 4.003], "face": "(0001)", "cells_in_the_ending": 1, "outer_planes_before_relaxing": "Co, Co at 2.0 Å", "note": "The lattice lengths are the unstrained crystal's, and the bare levels the strained film's.", "bare_work_function_eV": 4.99}, "fit": "10 cells of Co(0001) on 3 of Mo₂N(001), with [1-100] along [100], in 54.3 Å² and 114 atoms; the film is strained by +3.5% and −0.4% in the plane and −1.7% along its normal", "values": {"work_of_separation_J_per_m2": 3.6, "shortest_distance_across_A": 2.18, "contact_potential_eV": 1.23}, "standard_errors": {}, "definitions": {"work_of_separation_J_per_m2": "The energy to part the interface into two relaxed slabs, with the film still strained.", "shortest_distance_across_A": "The shortest distance between an atom of the substrate and one of the film.", "contact_potential_eV": "The film's work function less the substrate's, on the bare faces that join."}, "search": ["the learned potential PET-MAD, with D3's dispersion, relaxed 32 placings, and has a work of separation of 4.28 J/m² for this one", "Mo₂N ends, before relaxing and in one cell of its face, in Mo₂N, Mo₂N at 2.1 Å", "Co ends, before relaxing and in one cell of its face, in Co, Co at 2.0 Å", "the potential has no spin, and was given Ni in place of Co", "in the search, ferromagnetic Co kept its bulk's structure throughout"], "other_endings": [], "bonding": "shortest distance across 2.18 Å (Co–N, the film's atom first); contacts within 1.17 times their covalent radii and 0.7 Å of both atoms' shortest: Co–N 5.5 per nm² at 2.18–2.23 Å, Co–Mo 31.3 per nm² at 2.48–2.90 Å", "structure": {"cell_A": [[4.255, 0.0, 0.0], [0.0, 12.766, 0.0], [0.0, 0.0, 35.84]], "symbols": "Mo N Mo Mo N Mo Mo N Mo Mo N Mo Mo N Mo Mo N Mo Mo N Mo Mo N Mo Mo N Mo Mo N Mo Mo N Mo Mo N Mo Mo N Mo Mo N Mo Mo N Mo Mo N Mo Mo N Mo Mo N Mo Co Co Co Co Co Co Co Co Co Co Co Co Co Co Co Co Co Co Co Co Co Co Co Co Co Co Co Co Co Co Co Co Co Co Co Co Co Co Co Co Co Co Co Co Co Co Co Co Co Co Co Co Co Co Co Co Co Co Co Co", "substrate_atoms": 54, "positions_from_the_learned_potential_A": [[2.1, 2.26, 7.18], [4.23, 2.05, 6.88], [4.24, 4.22, 7.22], [2.1, 0.01, 8.93], [2.09, 2.11, 9.17], [4.23, 2.08, 9.05], [4.22, 0.02, 10.98], [2.08, 0.0, 11.06], [2.14, 2.13, 11.24], [4.24, 2.13, 12.85], [0.07, 12.76, 13.06], [2.19, 4.25, 13.14], [2.16, 2.13, 15.02], [0.05, 2.12, 14.9], [0.06, 4.26, 15.17], [2.2, 12.76, 16.95], [2.05, 2.13, 17.11], [4.18, 2.17, 16.98], [2.1, 6.51, 7.18], [4.23, 6.31, 6.88], [4.24, 8.48, 7.22], [2.1, 4.26, 8.93], [2.09, 6.36, 9.17], [4.23, 6.33, 9.05], [4.22, 4.28, 10.98], [2.08, 4.26, 11.06], [2.14, 6.39, 11.24], [4.25, 6.39, 12.86], [0.07, 4.25, 13.05], [2.19, 8.51, 13.13], [2.19, 6.38, 14.98], [0.04, 6.38, 14.91], [0.06, 8.51, 15.17], [2.17, 4.27, 16.93], [2.38, 6.38, 17.05], [0.26, 6.38, 17.0], [2.1, 10.77, 7.18], [4.23, 10.56, 6.88], [4.24, 12.73, 7.22], [2.1, 8.52, 8.93], [2.09, 10.62, 9.17], [4.23, 10.59, 9.05], [4.22, 8.53, 10.98], [2.08, 8.51, 11.06], [2.14, 10.64, 11.24], [4.24, 10.64, 12.85], [0.07, 8.51, 13.05], [2.17, 12.76, 13.14], [2.16, 10.63, 15.02], [0.05, 10.64, 14.9], [0.01, 12.77, 15.19], [2.17, 8.49, 16.94], [2.09, 10.63, 17.11], [4.22, 10.62, 16.97], [3.97, 5.05, 28.96], [3.26, 6.33, 26.99], [3.97, 5.05, 25.03], [3.26, 6.33, 23.06], [3.97, 5.05, 21.09], [3.26, 6.33, 19.13], [3.97, 7.61, 28.96], [3.26, 8.88, 26.99], [3.97, 7.61, 25.03], [3.26, 8.88, 23.06], [3.97, 7.61, 21.09], [3.26, 8.88, 19.13], [1.84, 6.33, 28.96], [1.13, 7.61, 26.99], [1.84, 6.33, 25.03], [1.13, 7.61, 23.06], [1.84, 6.33, 21.09], [1.13, 7.61, 19.13], [3.97, 10.16, 28.96], [3.26, 11.44, 26.99], [3.97, 10.16, 25.03], [3.26, 11.44, 23.06], [3.97, 10.16, 21.09], [3.26, 11.44, 19.13], [1.84, 8.88, 28.96], [1.13, 10.16, 26.99], [1.84, 8.88, 25.03], [1.13, 10.16, 23.06], [1.84, 8.88, 21.09], [1.13, 10.16, 19.13], [3.97, 12.71, 28.96], [3.26, 1.23, 26.99], [3.97, 12.71, 25.03], [3.26, 1.23, 23.06], [3.97, 12.71, 21.09], [3.26, 1.23, 19.13], [1.84, 11.44, 28.96], [1.13, 12.71, 26.99], [1.84, 11.44, 25.03], [1.13, 12.71, 23.06], [1.84, 11.44, 21.09], [1.13, 12.71, 19.13], [3.97, 2.5, 28.96], [3.26, 3.78, 26.99], [3.97, 2.5, 25.03], [3.26, 3.78, 23.06], [3.97, 2.5, 21.09], [3.26, 3.78, 19.13], [1.84, 1.23, 28.96], [1.13, 2.5, 26.99], [1.84, 1.23, 25.03], [1.13, 2.5, 23.06], [1.84, 1.23, 21.09], [1.13, 2.5, 19.13], [1.84, 3.78, 28.96], [1.13, 5.05, 26.99], [1.84, 3.78, 25.03], [1.13, 5.05, 23.06], [1.84, 3.78, 21.09], [1.13, 5.05, 19.13]], "relaxed_positions_A": [[2.1, 2.26, 7.18], [4.23, 2.05, 6.88], [4.24, 4.22, 7.22], [2.1, 0.01, 8.93], [2.09, 2.11, 9.17], [4.23, 2.08, 9.05], [4.22, 0.02, 10.98], [2.08, 0.0, 11.06], [2.14, 2.13, 11.24], [4.25, 2.13, 12.87], [0.01, 12.77, 13.08], [2.14, 4.25, 13.16], [2.12, 2.14, 15.0], [0.01, 2.12, 14.93], [0.02, 4.26, 15.19], [2.18, 12.77, 16.99], [2.01, 2.15, 17.09], [4.15, 2.13, 17.02], [2.1, 6.51, 7.18], [4.23, 6.31, 6.88], [4.24, 8.48, 7.22], [2.1, 4.26, 8.93], [2.09, 6.36, 9.17], [4.23, 6.33, 9.05], [4.22, 4.28, 10.98], [2.08, 4.26, 11.06], [2.14, 6.39, 11.24], [4.25, 6.38, 12.87], [0.01, 4.26, 13.07], [2.14, 8.51, 13.16], [2.15, 6.38, 15.0], [0.01, 6.38, 14.93], [0.02, 8.52, 15.19], [2.14, 4.26, 16.97], [2.31, 6.39, 17.1], [0.17, 6.39, 17.02], [2.1, 10.77, 7.18], [4.23, 10.56, 6.88], [4.24, 12.73, 7.22], [2.1, 8.52, 8.93], [2.09, 10.62, 9.17], [4.23, 10.59, 9.05], [4.22, 8.53, 10.98], [2.08, 8.51, 11.06], [2.14, 10.64, 11.24], [4.25, 10.64, 12.87], [0.02, 8.51, 13.07], [2.13, 12.76, 13.15], [2.13, 10.63, 15.01], [0.01, 10.64, 14.92], [-0.01, 12.77, 15.2], [2.14, 8.51, 16.97], [2.05, 10.63, 17.11], [4.18, 10.65, 17.02], [3.96, 5.05, 29.07], [3.25, 6.33, 27.1], [3.96, 5.05, 25.14], [3.3, 6.33, 23.2], [3.88, 5.08, 21.16], [3.19, 6.33, 19.16], [3.96, 7.61, 29.07], [3.25, 8.88, 27.1], [3.96, 7.61, 25.14], [3.31, 8.88, 23.17], [3.88, 7.58, 21.15], [3.38, 8.9, 19.2], [1.84, 6.33, 29.07], [1.13, 7.61, 27.1], [1.84, 6.33, 25.14], [1.17, 7.61, 23.17], [1.76, 6.33, 21.16], [1.12, 7.63, 19.25], [3.96, 10.16, 29.07], [3.25, 11.44, 27.1], [3.96, 10.16, 25.14], [3.3, 11.42, 23.19], [3.92, 10.17, 21.16], [3.3, 11.5, 19.28], [1.84, 8.88, 29.07], [1.13, 10.16, 27.1], [1.84, 8.88, 25.14], [1.18, 10.16, 23.18], [1.78, 8.89, 21.15], [1.26, 10.16, 19.13], [3.96, 12.71, 29.07], [3.25, 1.22, 27.1], [3.96, 12.71, 25.14], [3.3, 1.23, 23.18], [3.89, 12.71, 21.25], [3.32, 1.16, 19.29], [1.84, 11.44, 29.07], [1.13, 12.71, 27.1], [1.84, 11.44, 25.14], [1.19, 12.71, 23.19], [1.76, 11.44, 21.15], [1.09, 12.71, 19.23], [3.96, 2.5, 29.07], [3.25, 3.78, 27.1], [3.96, 2.5, 25.14], [3.31, 3.78, 23.17], [3.92, 2.5, 21.15], [3.37, 3.77, 19.21], [1.84, 1.22, 29.07], [1.13, 2.5, 27.1], [1.84, 1.22, 25.14], [1.18, 2.5, 23.18], [1.77, 1.22, 21.14], [1.27, 2.5, 19.11], [1.84, 3.78, 29.07], [1.13, 5.05, 27.1], [1.84, 3.78, 25.14], [1.17, 5.05, 23.17], [1.78, 3.77, 21.14], [1.1, 5.05, 19.25]], "largest_force_eV_per_A": 0.065}, "run_times": ["structure search with the learned potential PET-MAD and D3 (114 atoms): 158 s on 16 vCPUs (AMD EPYC).", "r²SCAN+rVV10 relaxation of a slab in our DFT code, 3 runs (54 to 114 atoms): 74 to 1,897 s each on 16 vCPUs (AMD EPYC, Intel Xeon).", "r²SCAN+rVV10 single point of a slab in our DFT code (114 atoms): 3,958 s on 60 vCPUs (AMD EPYC).", "r²SCAN+rVV10 single point of a slab in our DFT code, 2 runs (54 to 60 atoms): 42 to 267 s each on 16 vCPUs (AMD EPYC, Intel Xeon)."]}